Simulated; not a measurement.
{"formula": "RbTlIn2Br4", "space_group": "P2/m", "property": "Bader charges", "method": {"name": "r²SCAN+rVV10, with Bader's analysis of the density", "program": "our DFT code", "known_error": "In our tests on over 100 crystals, our DFT code's and VASP's mean charges of an element differed by 0.01 e in the median, and by about 0.3 e at most, in perchlorates, where our DFT code's match a calculation with all the electrons."}, "notes": ["A Bader charge is not an oxidation state: in a salt it's usually smaller, and in an alloy it also counts how the atoms share the space.", "Our own script averages the atoms' charges, and gives any maximum of the density on a bond between two like atoms of a non-metal or metalloid to those atoms.", "The values leave out spin–orbit coupling.", "The remaining notes are on the crystal's structure and ground state.", "Without spin–orbit coupling, the gap in r²SCAN+rVV10 of a halide of Tl or Pb is typically about 10% too narrow.", "With spin–orbit coupling a gap in r²SCAN+rVV10 is usually too narrow, so it needn't be nearer the real one than the gap without."], "structure": {"cell": {"a": 8.121, "b": 4.706, "c": 8.143, "beta": 109.53}, "sites": [["Rb", "1a", 0, 0, 0], ["Tl", "1f", 0, 0.5, 0.5], ["In", "1e", 0.5, 0.5, 0], ["In", "1g", 0.5, 0, 0.5], ["Br", "2m", 0.2538, 0, 0.7492], ["Br", "2n", 0.2561, 0.5, 0.2543]], "relaxed_in": "r²SCAN+rVV10", "starting_structure": "a calculated one from the Alexandria database"}, "values": {"mean_charges_e": {"Rb": 0.83, "Tl": 0.66, "In": 0.72, "Br": -0.73}, "mean_basin_volumes_Å3": {"Rb": 28.4, "Tl": 33.8, "In": 32.2, "Br": 41.6}}, "ground_state": {"method": "r²SCAN+rVV10", "program": "our DFT code", "energy_above_hull_meV_per_atom": 62, "magnetic_order": "none"}, "run_times": {"this_property": ["Our DFT code, r²SCAN+rVV10 single point with Bader charges (8 atoms, 120 k-points): 21 s on 4 vCPUs (Intel Xeon)."]}}